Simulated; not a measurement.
{"formula": "Na2Si2O5", "space_group": "Pna2_1", "property": "effective masses", "method": {"name": "r²SCAN without spin–orbit coupling or phonons, as the bare bands' conductivity masses, averaged over each edge's carriers at 300 K", "program": "The DFT code and BoltzTraP2 26.3.1", "known_error": "We have no test on bands as narrow as its holes', whose masses depend strongly on the functional, and whose real carriers often hop as small polarons, while in our tests the electrons' masses of 12 semiconductors were 8% off HSE06's."}, "notes": ["A carrier's mass is the harmonic mean over directions.", "The distance to the next band is the least at one k-point, among the states within 0.1 eV of the edge.", "Coordinates of k are in the reciprocal axes of the conventional cell.", "The remaining notes are on the crystal's structure and ground state.", "The gap in r²SCAN is typically 20 to 30% too narrow, by our tests."], "values": {"electron_mass_mₑ": 0.5, "electron_masses_by_direction_mₑ": {"along b": 0.5, "along a": 0.5, "along c": 0.51}, "electron_density_of_states_mass_mₑ": 0.5, "effective_density_of_conduction_states_at_300_K_per_cm3": 8.8e+18, "conduction_bottom_at": "Γ", "distance_to_the_next_conduction_band_eV": 1.03, "hole_mass_mₑ": 8.5, "hole_masses_by_direction_mₑ": {"along a": 6.8, "along c": 8.6, "along b": 11}, "hole_density_of_states_mass_mₑ": 17, "effective_density_of_valence_states_at_300_K_per_cm3": 1.7e+21, "valence_top_at": "near k = (0.46, 0.24, 0.33)", "distance_to_the_next_valence_band_eV": 0.0}, "structure": {"cell": {"a": 8.124, "b": 11.905, "c": 4.813}, "sites": [["Na", "4a", 0.0649, 0.2264, 0], ["Na", "4a", 0.1881, 0.6911, 0.0249], ["Si", "4a", 0.0525, 0.932, 0.9509], ["Si", "4a", 0.1084, 0.5256, 0.5682], ["O", "4a", 0.0285, 0.1858, 0.5158], ["O", "4a", 0.0285, 0.9618, 0.6193], ["O", "4a", 0.0571, 0.5139, 0.8981], ["O", "4a", 0.165, 0.6506, 0.5063], ["O", "4a", 0.249, 0.4293, 0.5112]], "relaxed_in": "r²SCAN", "starting_structure": "a measured one from the Crystallography Open Database"}, "ground_state": {"method": "r²SCAN", "program": "dft", "energy_above_hull_meV_per_atom": 0, "magnetic_order": "none"}, "run_times": {"this_property": ["r²SCAN single point with band energies, 6 runs (36 atoms, 24 k-points): from 11 s (bands at 10 k-points) to 86 s (bands at 320 k-points) on 16 vCPUs (AMD EPYC), summing to 5.7 min.", "r²SCAN single point with band energies (36 atoms, 24 k-points, bands at 1 k-point): 24 s on 4 vCPUs (AMD EPYC).", "BoltzTraP2, band interpolation and Boltzmann transport (36 atoms, 11 bands, 443 irreducible k-points): 12 s on 4 vCPUs (Intel Xeon).", "Together these used 93 vCPU-minutes."]}}